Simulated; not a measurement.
{"material": "Cu(001) on Ga₂O₃(0001) (corundum structure)", "family": "metal films on oxides and halides", "design": {"metal": "Cu(001)", "substrate": "alpha-Ga2O3(0001)"}, "interface": "Cu(001) on Ga₂O₃(0001) (corundum structure)", "metal_structure": "fcc", "model": "A clean film on a clean face, at 0 K. It is strained to a common cell with at least six of its atoms to a layer, and never to a smaller one or a multiple of that, even where the two lattices match, so it usually meets the face at many different sites. The work of adhesion is the work to part them, or twice the metal's surface energy if that is less. The contact angle follows from it by the Young–Dupré equation.", "method": "r²SCAN+rVV10 with PAW at 450 eV, in the DFT code. The learned potential PET-MAD searched for the face's reconstruction and the film's placing, and DFT relaxed the lowest that it found, with the ceramic's lower half held and the film's outer layers rigid. There is no dipole correction. Each material's crystal and surface energy, and an insulator's band edges, were calculated once beforehand, and aren't among this design's timed runs.", "check_against_measurements": {"summary": "The work of adhesion was compared with published wetting, mostly read at second hand (Harding 1970, Ogino 1973, Li 1992, Gladkikh 2015, and others). Nearly all is of liquid drops, whose works were divided by 0.78, the median ratio of the liquids' measured tensions to the calculated surface energies. On 46 pairs, changes were 0.73 J/m² off, against 0.84 for predicting none, but changes of substrate alone were no better than predicting none, and Fe, Co and Ni on silica came out about 1 J/m² too low. So the least change is supported only for a change of metal. A single contact angle, fitted to all pairs, does better, at 0.60. Pairs that reacted in the laboratory were left out, though some are allowed here, such as Ti on MgO. The angle was not scored, and the height and the barrier are unchecked. Three pairs that were found later, on Y₂O₃ and BaTiO₃, were missed by 0.4 to 0.6 J/m², and leave those figures nearly as they are. Only 16 of the listed crystals were compared, so the rest are unchecked, as are films of Sb, Bi and compounds.", "properties": {"work of adhesion": {"bar": "missed, with an error in a change of 0.73 J/m² where at most 0.45 was allowed, and 73% of signs right where 80% were needed", "least_change_taken_as_resolved": "0.8 J/m²"}}, "failed": {"a work of adhesion's change between two substrates": "an error in a change of 0.68 J/m², against a bar of 0.45 and 0.60 for predicting no change"}}, "work_of_adhesion_J_per_m2": 1.43, "work_to_part_J_per_m2": 1.43, "work_to_part_before_sides_relax_J_per_m2": 1.9, "work_to_part_by_PET_MAD_J_per_m2": 1.14, "given_back_as_sides_relax_J_per_m2": {"film": 0.12, "ceramic": 0.35}, "contact_angle_degrees": 107, "metal_surface_energy_J_per_m2": 2.02, "ceramic_surface_energy_mean_of_both_faces_J_per_m2": 1.48, "first_layer_above_highest_ceramic_atom_angstrom": 1.84, "first_layer_to_nearest_ceramic_atom": {"Cu–Ga": {"least_angstrom": 2.35, "mean_angstrom": 2.57, "film_atoms": 10, "film_atoms_near_the_least": 7, "near_means_within_angstrom": 0.35}, "Cu–O": {"least_angstrom": 2.19, "mean_angstrom": 2.47, "film_atoms": 10, "film_atoms_near_the_least": 6, "near_means_within_angstrom": 0.35}}, "in_the_top_angstrom_of_a_cell_of_the_bare_face": "2 Ga and 3 O", "area_angstrom2": 64.3, "film_principal_strains": [0.0266, -0.0122], "angle_as_laid_between_film_shortest_in_plane_bond_and_face_shortest_repeat_degrees": 0.0, "k_mesh": [5, 2, 1], "electron_barrier_with_HSE06_edges_eV": 1.63, "ceramic_HSE06_gap_on_its_mesh_eV": 4.76, "barrier_range_over_the_middle_atoms_eV": 0.26, "barrier_definition": "The bulk's HSE06 conduction edge, lined up on the electrostatic potential at the slab's middle atoms, less the slab's r²SCAN+rVV10 Fermi level. The range is the span of those atoms' line-ups. That span is between single sites of a thin, relaxed slab, and isn't the mean's error. In 173 test designs the innermost atoms alone moved the mean by at most about 0.25 eV.", "bulk_HSE06_and_r2SCAN_edges_seconds_on_16_CPUs": 32, "structure_relaxed_by_PET_MAD": {"cell_angstrom": [[4.974, 0.0, 0.0], [2.487, 12.924, 0.0], [0.0, 0.0, 25.535]], "elements": ["Ga", "Ga", "Ga", "O", "O", "O", "O", "O", "O", "O", "O", "O", "Ga", "Ga", "Ga", "Ga", "Ga", "Ga", "O", "O", "O", "O", "O", "O", "O", "O", "O", "Ga", "Ga", "Ga", "Ga", "Ga", "Ga", "O", "O", "O", "O", "O", "O", "O", "O", "O", "Ga", "Ga", "Ga", "Ga", "Ga", "Ga", "O", "O", "O", "O", "O", "O", "O", "O", "O", "Ga", "Ga", "Ga", "Cu", "Cu", "Cu", "Cu", "Cu", "Cu", "Cu", "Cu", "Cu", "Cu", "Cu", "Cu", "Cu", "Cu", "Cu", "Cu", "Cu", "Cu", "Cu", "Cu", "Cu", "Cu", "Cu", "Cu", "Cu", "Cu", "Cu", "Cu", "Cu", "Cu", "Cu", "Cu", "Cu", "Cu", "Cu", "Cu", "Cu", "Cu", "Cu", "Cu"], "positions_angstrom": [[4.972, 2.869, 5.5], [2.485, 7.177, 5.5], [4.972, 11.486, 5.5], [4.035, 1.371, 5.609], [1.548, 5.679, 5.609], [4.035, 9.987, 5.609], [1.764, 2.808, 5.609], [4.252, 7.116, 5.609], [6.739, 11.424, 5.609], [1.656, 0.123, 5.609], [4.143, 4.431, 5.609], [6.63, 8.739, 5.609], [7.46, 12.922, 6.5], [2.485, 4.306, 6.5], [4.973, 8.614, 6.5], [2.486, 1.434, 6.855], [4.973, 5.742, 6.855], [2.486, 10.05, 6.855], [3.435, 0.001, 7.846], [0.948, 4.309, 7.846], [3.435, 8.617, 7.846], [3.254, 2.973, 7.846], [5.741, 7.281, 7.846], [3.254, 11.589, 7.846], [0.77, 1.33, 7.846], [3.257, 5.638, 7.846], [5.744, 9.946, 7.846], [4.974, 2.872, 8.686], [2.487, 7.18, 8.686], [4.974, 11.488, 8.686], [-0.003, 0.002, 9.25], [2.484, 4.309, 9.248], [4.975, 8.614, 9.253], [1.536, 2.874, 10.12], [4.02, 7.177, 10.132], [6.519, 11.485, 10.139], [4.2, 4.207, 10.129], [1.716, 8.518, 10.147], [4.207, 12.812, 10.131], [4.19, 1.545, 10.125], [1.723, 5.855, 10.122], [4.208, 10.152, 10.141], [2.478, 1.443, 11.075], [4.976, 5.744, 11.059], [2.493, 10.045, 11.081], [4.963, 2.874, 11.428], [2.488, 7.171, 11.446], [4.98, 11.496, 11.431], [0.94, 1.508, 12.333], [3.417, 5.806, 12.406], [5.908, 10.147, 12.406], [3.21, 0.069, 12.386], [5.678, 4.371, 12.357], [3.213, 8.655, 12.401], [3.332, 2.754, 12.411], [5.807, 7.024, 12.369], [3.332, 11.341, 12.395], [7.483, 12.931, 12.802], [2.447, 4.306, 12.834], [5.0, 8.603, 12.823], [5.818, 8.229, 14.997], [8.273, 8.388, 14.656], [8.376, 11.012, 14.543], [8.298, 13.522, 14.937], [8.38, 16.035, 14.707], [8.362, 18.682, 14.564], [5.896, 10.675, 14.548], [5.777, 13.284, 14.614], [10.877, 15.864, 14.629], [10.866, 18.701, 14.593], [4.57, 6.918, 16.483], [7.127, 6.932, 16.474], [7.116, 9.616, 16.478], [7.06, 12.102, 16.433], [7.067, 14.779, 16.503], [7.114, 17.333, 16.393], [9.544, 9.635, 16.452], [9.592, 12.113, 16.455], [9.617, 14.759, 16.487], [9.624, 17.339, 16.371], [5.85, 8.277, 18.255], [8.338, 8.277, 18.255], [8.338, 10.862, 18.255], [8.338, 13.447, 18.255], [8.338, 16.031, 18.255], [8.338, 18.616, 18.255], [5.85, 10.862, 18.255], [5.85, 13.447, 18.255], [10.825, 16.031, 18.255], [10.825, 18.616, 18.255], [4.607, 6.984, 20.035], [7.094, 6.984, 20.035], [7.094, 9.569, 20.035], [7.094, 12.154, 20.035], [7.094, 14.739, 20.035], [7.094, 17.324, 20.035], [9.581, 9.569, 20.035], [9.581, 12.154, 20.035], [9.581, 14.739, 20.035], [9.581, 17.324, 20.035]]}, "structure_relaxed_by_DFT": {"cell_angstrom": [[4.974, 0.0, 0.0], [2.487, 12.924, 0.0], [0.0, 0.0, 25.535]], "elements": ["Ga", "Ga", "Ga", "O", "O", "O", "O", "O", "O", "O", "O", "O", "Ga", "Ga", "Ga", "Ga", "Ga", "Ga", "O", "O", "O", "O", "O", "O", "O", "O", "O", "Ga", "Ga", "Ga", "Ga", "Ga", "Ga", "O", "O", "O", "O", "O", "O", "O", "O", "O", "Ga", "Ga", "Ga", "Ga", "Ga", "Ga", "O", "O", "O", "O", "O", "O", "O", "O", "O", "Ga", "Ga", "Ga", "Cu", "Cu", "Cu", "Cu", "Cu", "Cu", "Cu", "Cu", "Cu", "Cu", "Cu", "Cu", "Cu", "Cu", "Cu", "Cu", "Cu", "Cu", "Cu", "Cu", "Cu", "Cu", "Cu", "Cu", "Cu", "Cu", "Cu", "Cu", "Cu", "Cu", "Cu", "Cu", "Cu", "Cu", "Cu", "Cu", "Cu", "Cu", "Cu", "Cu"], "positions_angstrom": [[4.972, 2.869, 5.5], [2.485, 7.177, 5.5], [4.972, 11.486, 5.5], [4.035, 1.371, 5.609], [1.548, 5.679, 5.609], [4.035, 9.987, 5.609], [1.764, 2.808, 5.609], [4.252, 7.116, 5.609], [6.739, 11.424, 5.609], [1.656, 0.123, 5.609], [4.143, 4.431, 5.609], [6.63, 8.739, 5.609], [7.46, 12.922, 6.5], [2.485, 4.306, 6.5], [4.973, 8.614, 6.5], [2.486, 1.434, 6.855], [4.973, 5.742, 6.855], [2.486, 10.05, 6.855], [3.435, 0.001, 7.846], [0.948, 4.309, 7.846], [3.435, 8.617, 7.846], [3.254, 2.973, 7.846], [5.741, 7.281, 7.846], [3.254, 11.589, 7.846], [0.77, 1.33, 7.846], [3.257, 5.638, 7.846], [5.744, 9.946, 7.846], [4.974, 2.872, 8.686], [2.487, 7.18, 8.686], [4.974, 11.488, 8.686], [-0.005, 0.004, 9.266], [2.48, 4.309, 9.262], [4.972, 8.614, 9.268], [1.529, 2.868, 10.089], [4.01, 7.172, 10.104], [6.515, 11.483, 10.118], [4.201, 4.21, 10.098], [1.718, 8.524, 10.114], [4.21, 12.81, 10.102], [4.18, 1.55, 10.095], [1.716, 5.86, 10.094], [4.203, 10.158, 10.118], [2.472, 1.446, 11.074], [4.966, 5.746, 11.055], [2.487, 10.045, 11.081], [4.952, 2.875, 11.413], [2.478, 7.17, 11.434], [4.973, 11.501, 11.421], [0.926, 1.498, 12.284], [3.406, 5.803, 12.38], [5.902, 10.153, 12.385], [3.202, 0.076, 12.346], [5.672, 4.374, 12.302], [3.199, 8.662, 12.354], [3.315, 2.768, 12.366], [5.79, 7.043, 12.312], [3.326, 11.343, 12.373], [7.465, 12.932, 12.796], [2.425, 4.308, 12.845], [4.977, 8.609, 12.809], [5.866, 8.215, 14.953], [8.332, 8.36, 14.705], [8.392, 10.993, 14.529], [8.352, 13.521, 14.9], [8.397, 16.034, 14.711], [8.392, 18.64, 14.612], [5.911, 10.682, 14.528], [5.839, 13.326, 14.664], [10.895, 15.887, 14.636], [10.899, 18.697, 14.587], [4.61, 6.914, 16.458], [7.15, 6.937, 16.459], [7.134, 9.61, 16.453], [7.096, 12.085, 16.401], [7.1, 14.773, 16.47], [7.124, 17.326, 16.392], [9.581, 9.641, 16.418], [9.614, 12.109, 16.43], [9.639, 14.746, 16.472], [9.643, 17.333, 16.362], [5.876, 8.271, 18.22], [8.363, 8.271, 18.22], [8.363, 10.856, 18.22], [8.363, 13.44, 18.22], [8.363, 16.025, 18.22], [8.363, 18.61, 18.22], [5.876, 10.856, 18.22], [5.876, 13.44, 18.22], [10.85, 16.025, 18.22], [10.85, 18.61, 18.22], [4.632, 6.978, 20.001], [7.119, 6.978, 20.001], [7.119, 9.563, 20.001], [7.119, 12.148, 20.001], [7.119, 14.733, 20.001], [7.119, 17.318, 20.001], [9.607, 9.563, 20.001], [9.607, 12.148, 20.001], [9.607, 14.733, 20.001], [9.607, 17.318, 20.001]]}, "notes_on_the_results": {"warnings": ["The ceramic's top, from which the height is taken, is at its highest Ga, and 0.41 Å above the bare face's. Of the atoms in its outer 1 Å, 3 of 6 Ga have risen by 0.36 to 0.41 Å. The rest have kept their heights within 0.1 Å."]}, "run_times": ["search of a film's placings with PET-MAD (100 atoms): 76 s on 16 vCPUs (AMD EPYC).", "r²SCAN+rVV10 relaxation of a slab, 5 runs (40 to 100 atoms): 27 to 359 s each on 16 vCPUs (AMD EPYC, Intel Xeon).", "r²SCAN+rVV10 levels of a slab (100 atoms): 112 s on 16 vCPUs (AMD EPYC)."]}